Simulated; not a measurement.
{"formula": "VPO4·H2O", "space_group": "C2/c", "property": "magnetic ordering temperature, exchange couplings and magnons", "method": {"name": "r²SCAN+U (U = 1 eV on V) fit to collinear orders' energies, with a classical Monte Carlo", "program": "The DFT code and UppASD 6.0.2", "known_error": "On oxides and fluorides with a U it was mostly too low, and came within a quarter of the measured ordering temperature for 7 of 9 in our first test but only 1 of 11 in a second, where it gave 0.1 to 2 times the measured one, and it was far too high for a ferromagnetic iodide."}, "notes": ["The couplings are from the energies of collinear orders, with the relaxed crystal held. 16 runs were made, in cells of up to 36 atoms. The k-meshes have 30 to 63 points.", "The Curie–Weiss temperature is much rougher than an ordering temperature, and can have the wrong sign where couplings compete.", "A coupling's neighbours are the number of such pairs that an atom of its first site has, on average.", "With the same couplings, quantum spins S would have mean-field and Curie–Weiss temperatures (S + 1)/S times as large as these classical ones.", "With a U the couplings and magnons may still be too strong. Classical spins order too low, which can hide that in the temperature.", "The remaining notes are on the crystal's structure and ground state.", "In our tests on oxides, the gap in r²SCAN with a U missed measured ones by 0.5 eV on average, and was about as often too wide as too narrow.", "r²SCAN+U can choose the wrong magnetic order, or give one to a crystal that really has none."], "caution": "Some of these results are doubtful; see the notes after them.", "values": {"curie_temperature_K": 8.1, "mean_field_temperature_K": 11, "curie_weiss_temperature_K": 11, "model_keeps_the_order": true, "magnon_bandwidth_meV": 5.8, "spin_wave_stiffness_meV_Å2": 10, "exchange_stiffness_pJ_per_m": 0.1, "mean_spins_with_what_they_induce_μB": {"V": 2.0}, "chief_couplings": [{"pair": "V–V", "distance_Å": 3.79, "neighbours": 2, "J_meV": 0.42}, {"pair": "V–V", "distance_Å": 5.16, "neighbours": 2, "J_meV": -0.08}, {"pair": "V–V", "distance_Å": 5.16, "neighbours": 2, "J_meV": 0.03}, {"pair": "V–V", "distance_Å": 5.39, "neighbours": 4, "J_meV": 0.42}, {"pair": "V–V", "distance_Å": 5.92, "neighbours": 2, "J_meV": 0.19}]}, "structure": {"cell": {"a": 6.667, "b": 7.869, "c": 7.363, "beta": 114.89}, "sites": [["V", "4c", 0.25, 0.25, 0], ["H", "8f", 0.0898, 0.0429, 0.7012], ["P", "4e", 0, 0.42, 0.25], ["O", "4e", 0, 0.8825, 0.25], ["O", "8f", 0.027, 0.3088, 0.0916], ["O", "8f", 0.2083, 0.4676, 0.8495]], "relaxed_in": "r²SCAN+U (U = 1 eV on V)", "starting_structure": "a guess, made by putting other elements into another crystal's structure, and relaxing or resizing it with learned potentials"}, "ground_state": {"method": "r²SCAN+U", "program": "dft", "energy_above_hull_meV_per_atom": 0, "magnetic_order": "ferromagnetic"}, "notes_on_the_results": {"notes": ["They are fitted to E = −Σ J e·e over pairs of unit vectors, so a positive J favours parallel spins. There are 7 couplings, out to 7.4 Å, which take in those of longer bonds. Of the couplings, 2 are too small to tell from none, and taken as none. The fit has no separate term for one bond within that reach, at 7.27 Å, so its coupling is either missing or taken in by others. The fit misses the energies by 0.01 meV per spin, where those energies span 2.9 meV per spin.", "All of one atom's couplings add up to: V +2.80 meV.", "In the model this order is stable against every small turn, so no spiral, canting or other order lies lower.", "The magnons are from linear spin-wave theory without anisotropy. Their stiffness is the geometric mean of three principal values that run from 5.2 to 18 meV Å²."]}, "run_times": {"this_property": ["r²SCAN+U single point, 15 runs (spin-polarised): from 5 s (36 atoms, 30 k-points) to 19 s (36 atoms, 36 k-points) on 16 vCPUs, summing to 3.0 min.", "r²SCAN+U single point (18 atoms, 63 k-points, spin-polarised): 17 s on 4 vCPUs (Intel Xeon).", "UppASD, classical Heisenberg Monte Carlo temperature scan with the model's ground state and spin waves (2 spins and 12 couplings per cell, supercells of some thousands of spins): 16 s on 16 vCPUs (Intel Xeon).", "Together these used 54 vCPU-minutes."]}}